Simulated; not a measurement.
{"formula": "Ca5Zn2Sb", "space_group": "I4/mcm", "property": "orbital make-up of the electronic states", "method": {"name": "r²SCAN, with Löwdin's projections of the states", "program": "our DFT code", "known_error": "In our tests on 61 crystals, our DFT code and VASP agreed within 0.05 eV on a centre and 1 point on a share nine times in ten, but another choice of orbitals often changes a share by 10 to 60% of itself, and typically moves a centre by 0.1 eV, or by 0.3 for an early metal's d and 0.7 for a metal's p."}, "notes": ["Our DFT code projects the states on free atoms' orbitals, made orthogonal by Löwdin's method, and our own script averages over energy, so counts and shares are approximate.", "A shell's centre is the mean energy of the middle 80% of its filled states, over all its element's atoms, and its marks are the means around their 10% and 90% points. Its count includes its share of the bonds, so a formally empty shell has one too.", "In our tests against measurement (in arXiv:1505.05245 and arXiv:2007.11150), r²SCAN put the d states of Zn and Cd 1.6 to 3.2 eV too high.", "Energies are from the Fermi level, and states are counted down to −17 eV. A shell may have gaps between its marks, so its centre is a mean and needn't be a level. Weight in a distant band can pull a mark far out, and the centre too.", "Densities of states are of both spins, and are converged to about 5%, except beside narrow peaks and in dips. Those at the Fermi level are averaged over about 0.1 eV, so beside a steep edge they take in its tail.", "The rest of the states lies in shells that aren't named, such as most elements' outer s, or in no orbital, as between the atoms. Most metals' empty p shells aren't projected on, so their neighbours' counts and shares take in part of that weight.", "The empty d shell of Ca is projected on for the shares, and not for the counts.", "The d shell of Ca is wide enough to take in part of the neighbours' states, so its weight at the Fermi level can be too high.", "These states are calculated without spin–orbit coupling, which would split Sb 5p."], "caution": "The crystal's structure or ground state is in some doubt; see the notes after the results.", "values": {"filled_shells": {"Zn 3d": {"electrons_per_atom": 10.0, "centre_eV": -7.24, "lower_mark_eV": -7.5, "upper_mark_eV": -7.0}, "Sb 5s": {"electrons_per_atom": 1.8, "centre_eV": -9.51, "lower_mark_eV": -9.6, "upper_mark_eV": -7.3}, "Sb 5p": {"electrons_per_atom": 4.9, "centre_eV": -2.7, "lower_mark_eV": -3.5, "upper_mark_eV": -1.3}}, "states_at_the_fermi_level_per_eV_per_atom": 0.66, "mean_states_per_eV_per_atom_in_ranges_from_the_fermi_level": {"−1.5 to 0 eV": 0.52, "−0.3 to 0 eV": 0.63, "0 to 0.3 eV": 0.7, "0 to 1.5 eV": 0.82}, "shares_at_the_fermi_level_percent": {"Ca 3d": 60, "Sb 5p": 3, "the rest": 36}, "states_at_the_fermi_level_per_eV_per_atom_of_its_element": {"Ca 3d": 0.64, "Zn 3d": 0.007, "Sb 5s": 0.008, "Sb 5p": 0.16}}, "structure": {"cell": {"a": 7.927, "c": 14.968}, "sites": [["Ca", "4c", 0, 0, 0], ["Ca", "16l", 0.1716, 0.6716, 0.1433], ["Zn", "8h", 0.3864, 0.8864, 0], ["Sb", "4a", 0, 0, 0.25]], "relaxed_in": "r²SCAN", "starting_structure": "a calculated one from the Alexandria database"}, "ground_state": {"method": "r²SCAN", "program": "our DFT code", "energy_above_hull_meV_per_atom": 24, "magnetic_order": "ferromagnetic", "kind_of_order_is_decided_in_this_method": false}, "notes_on_the_results": {"notes": ["Within 1.5 eV of the Fermi level the density of states, per eV and atom and averaged over about 0.1 eV, is highest (1.40) at the upper end of that range. Within 1.5 eV of the Fermi level it is lowest (0.34) at −1.40 eV.", "The remaining notes are on the crystal's structure and ground state.", "The magnetic order is undecided, since the lowest states are too close to rank with confidence. DFT often gives a metal weak moments that the real one lacks, so this one's may not be real."]}, "run_times": {"this_property": ["Our DFT code, r²SCAN single point with density of states, 4 runs (16 atoms, 10×10×10 k-mesh for the density of states, spin-polarised): from 1.9 min (5×5×5 k-mesh) to 3.0 min (8×8×8 k-mesh) on 16 vCPUs, summing to 9.4 min.", "Of these, the runs added for the analysis of the shells (methods run: r²SCAN) used 78 vCPU-minutes.", "Of these, the runs added for the analysis of the Fermi level (methods run: r²SCAN) used 73 vCPU-minutes.", "A calculation may also rest on runs that weren't added for it."]}}